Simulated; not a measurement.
{"material": "amorphous Hf₀.₇B₀.₃O₁.₈₅ on monolayer MoS₂", "family": "amorphous insulators on monolayer channels", "design": {"channel": "MoS2", "host": "Hf", "guest": "B", "share": 0.3, "nitrogen": 0}, "what": "one periodic stack of amorphous Hf₀.₇B₀.₃O₁.₈₅ and monolayer MoS₂, with two interfaces", "formula": "Hf28Mo12B12H8O78S24", "method": "A stack is periodic, with one perfect trigonal prismatic sheet of 12 formula units between the two faces of a film of the insulator. The film was melted and quenched alone by the learned potential PET-MAD, with every mass set to 25 u, and four hydrogens on each face, which extra anions balance (two H₂O in an oxide). Restraints kept it within 21 Å, the anions apart, and each hydrogen on an anion near its face. That potential, with D3's dispersion, laid the sheet on the film and set the stack's height. Then r²SCAN+rVV10 relaxed its atoms for up to about eight steps at Γ, and r²SCAN at one other k-point lined up the sheet and the film's middle by the potentials at their atoms. The insulator's edges are medians over 6 cells of the glass alone, which PET-MAD quenched and r²SCAN relaxed. They are from PBE0 with 1/ε∞ of exact exchange, in one snapshot of PET-MAD's zero-point and 300 K vibrations. The sheet is cut from the 2H crystal, as r²SCAN+rVV10 relaxes that. Its edges are the free sheet's in HSE06, each moved as spin–orbit coupling moves r²SCAN's. The code is our DFT code, but for the crystal, the spin–orbit shifts and the glass's ε∞, which are VASP's.", "check_against_measurements": {"summary": "This method failed its check, against 20 barriers for holes by photoemission on MoS₂ and WS₂ of one or more layers. A change of insulator was 1.31 eV off (root mean square), where 0.5 was allowed and predicting no change gives 1.28. The values were 1.0 eV off, and the worst, one each of TiO₂ and ZnO, 2.5 eV. Three changes of channel on silica were 0.95 eV off, against 0.57. Six conduction edges by internal photoemission were from 0.4 eV too low to 1.4 eV too high. These figures are from before hydrogen was tethered to the anions in the melt. The channel's gap, which the barrier for electrons subtracts, is unchecked, as are the density, the permittivity and the bonds.", "properties": {}}, "caveats": ["The barriers rest on the dipoles of the film's faces, which the potential and the assumed amount of hydrogen set, and the standard errors leave that out. The potential feels no long-range field, and nothing keeps a film unpolarised. So a stack's barriers are for the film's middle, between faces whose own can differ by 2 eV. An insulator that is grown on a sheet may meet it quite differently, and its screening of the sheet's gap isn't included.", "A stack has a gap if r²SCAN gives it over 0.3 eV at its one k-point. The others are averaged in, and the mean is unsound if they are the majority.", "By our own rule, a cell is partly crystallised if its cations' strongest Bragg peak is over half a perfect crystal's. Glassy ones have 0.15 to 0.4 of it, and some lie between.", "The hybrid's gaps of these glasses can miss those of real films by about 2 eV either way. Silica's is 9.9 eV against a measured 8.9 (Afanas'ev and Stesmans, 2000).", "The quick quench leaves defects in some films, such as molecules of water, or silicon with under four anions."], "against_photoemission": "This very pair wasn't compared. In the check's HfO₂ on multilayer MoS₂, the barrier for holes is 0.19 eV above the median of 2 series of measurements (whose values span 0.2 eV). This design may miss by another amount.", "this_stack": {"electron_barrier_ev": 2.61, "hole_barrier_ev": 2.113, "r2scan_gap_at_one_k_point_ev": 2.13}, "mean_of_all_stacks": {"electron_barrier_ev": 2.389, "hole_barrier_ev": 2.337, "percent_with_a_gap": 100.0}, "partly_crystallised": false, "strongest_bragg_peak_of_the_cations": 0.195, "closest_pair_across_without_hydrogen": {"atoms": "S–O", "angstrom": 2.83}, "hydrogens_on_no_anion": 0, "oxygens_with_two_or_more_hydrogens": 0, "quench_ps": 14.1, "structure_from_learned_potential": {"lattice_angstrom": [[11.0, 0.0, 0.0], [-5.5, 9.526, 0.0], [0.0, 0.0, 23.689]], "sites_fractional": [["Mo", 0.1604, 0.663, 0.0577], ["S", 0.8287, 0.3319, 0.9936], ["S", 0.8283, 0.3308, 0.1249], ["Mo", 0.328, 0.9976, 0.0584], ["S", 0.9923, 0.6637, 0.9933], ["S", 0.9953, 0.6637, 0.1247], ["Mo", 0.1635, 0.1658, 0.0598], ["S", 0.8258, 0.8272, 0.9952], ["S", 0.8283, 0.8314, 0.1258], ["Mo", 0.3285, 0.498, 0.0592], ["S", 0.9972, 0.1671, 0.9953], ["S", 0.9956, 0.166, 0.125], ["Mo", 0.495, 0.8306, 0.0585], ["S", 0.1627, 0.4973, 0.9925], ["S", 0.162, 0.4993, 0.1243], ["Mo", 0.4955, 0.3317, 0.0598], ["S", 0.1603, 0.9978, 0.9937], ["S", 0.1625, 0.9979, 0.1248], ["Mo", 0.6609, 0.6629, 0.0607], ["S", 0.3297, 0.3316, 0.994], ["S", 0.3292, 0.3327, 0.1252], ["Mo", 0.8285, 0.997, 0.0594], ["S", 0.4963, 0.6635, 0.9938], ["S", 0.4936, 0.665, 0.1252], ["Mo", 0.6628, 0.1646, 0.0589], ["S", 0.3285, 0.8312, 0.9924], ["S", 0.3253, 0.8295, 0.1225], ["Mo", 0.8273, 0.4968, 0.0596], ["S", 0.4958, 0.1658, 0.9936], ["S", 0.495, 0.1633, 0.1246], ["Mo", 0.9938, 0.8301, 0.0597], ["S", 0.6612, 0.4978, 0.9944], ["S", 0.6617, 0.4967, 0.1258], ["Mo", 0.9956, 0.3332, 0.0593], ["S", 0.6632, 0.9979, 0.993], ["S", 0.6622, 0.998, 0.1242], ["B", 0.0191, 0.572, 0.553], ["O", 0.6802, 0.5721, 0.368], ["O", 0.8889, 0.978, 0.8936], ["Hf", 0.4418, 0.7448, 0.671], ["Hf", 0.8926, 0.3151, 0.7759], ["O", 0.4228, 0.3479, 0.3809], ["Hf", 0.25, 0.6125, 0.8156], ["B", 0.6549, 0.1865, 0.5531], ["O", 0.4649, 0.8918, 0.2264], ["O", 0.102, 0.1187, 0.3671], ["Hf", 0.1171, 0.5357, 0.6761], ["O", 0.7199, 0.1898, 0.6004], ["Hf", 0.5349, 0.9353, 0.8068], ["O", 0.2466, 0.7365, 0.6468], ["O", 0.1625, 0.98, 0.585], ["O", 0.1678, 0.0884, 0.5011], ["Hf", 0.5588, 0.8511, 0.5403], ["O", 0.3146, 0.8267, 0.8245], ["O", 0.4699, 0.0941, 0.8088], ["O", 0.8878, 0.1128, 0.389], ["O", 0.3248, 0.0881, 0.4055], ["O", 0.5105, 0.5754, 0.3044], ["O", 0.3398, 0.2093, 0.7609], ["O", 0.0749, 0.2522, 0.4564], ["O", 0.731, 0.3018, 0.3534], ["O", 0.0456, 0.468, 0.821], ["O", 0.3092, 0.5196, 0.645], ["O", 0.7612, 0.3926, 0.7956], ["O", 0.5784, 0.0673, 0.5213], ["O", 0.9052, 0.8907, 0.4708], ["O", 0.5796, 0.233, 0.4351], ["O", 0.9612, 0.1515, 0.7809], ["O", 0.8682, 0.6999, 0.6793], ["O", 0.4844, 0.8516, 0.4562], ["O", 0.1142, 0.0404, 0.8078], ["B", 0.9425, 0.196, 0.434], ["Hf", 0.4998, 0.2182, 0.3535], ["O", 0.5873, 0.7071, 0.7063], ["O", 0.0455, 0.753, 0.4366], ["Hf", 0.7532, 0.7619, 0.6413], ["O", 0.2791, 0.9249, 0.5017], ["O", 0.0604, 0.7591, 0.7878], ["O", 0.5228, 0.7912, 0.3264], ["O", 0.2858, 0.231, 0.5832], ["Hf", 0.1808, 0.2549, 0.7715], ["O", 0.2751, 0.6406, 0.7347], ["O", 0.6867, 0.3191, 0.5301], ["Hf", 0.2571, 0.9776, 0.7855], ["B", 0.6591, 0.4304, 0.5289], ["O", 0.2385, 0.4706, 0.523], ["O", 0.8809, 0.9463, 0.3267], ["Hf", 0.785, 0.3698, 0.4437], ["O", 0.1438, 0.1676, 0.6895], ["O", 0.7247, 0.1382, 0.8281], ["O", 0.512, 0.9255, 0.7236], ["O", 0.9308, 0.5338, 0.3909], ["Hf", 0.3308, 0.648, 0.4662], ["Hf", 0.956, 0.1563, 0.6714], ["O", 0.807, 0.734, 0.8031], ["Hf", 0.5619, 0.976, 0.2971], ["O", 0.5422, 0.2354, 0.7012], ["Hf", 0.0334, 0.3441, 0.5299], ["Hf", 0.2441, 0.208, 0.4281], ["B", 0.838, 0.8803, 0.5198], ["O", 0.0406, 0.4932, 0.5934], ["O", 0.4934, 0.0212, 0.3668], ["O", 0.4296, 0.3997, 0.6525], ["Hf", 0.0561, 0.8597, 0.5054], ["O", 0.7526, 0.1448, 0.2868], ["Hf", 0.3363, 0.1691, 0.6686], ["O", 0.5189, 0.4575, 0.8322], ["O", 0.9216, 0.6967, 0.2741], ["Hf", 0.8574, 0.6052, 0.7506], ["Hf", 0.5383, 0.5168, 0.4388], ["B", 0.4881, 0.6619, 0.3412], ["O", 0.6475, 0.5128, 0.7397], ["B", 0.3623, 0.4539, 0.6821], ["Hf", 0.8939, 0.9524, 0.8141], ["O", 0.7915, 0.1835, 0.7046], ["O", 0.553, 0.7041, 0.601], ["O", 0.5107, 0.9123, 0.6161], ["O", 0.3373, 0.7396, 0.5416], ["O", 0.9454, 0.4975, 0.7154], ["O", 0.5105, 0.6354, 0.4992], ["O", 0.0629, 0.7095, 0.5578], ["O", 0.864, 0.2428, 0.4645], ["Hf", 0.5965, 0.1034, 0.669], ["Hf", 0.4083, 0.4611, 0.568], ["O", 0.0698, 0.3517, 0.7161], ["Hf", 0.8239, 0.525, 0.3168], ["O", 0.4335, 0.6056, 0.3946], ["O", 0.6066, 0.418, 0.2935], ["O", 0.9593, 0.4885, 0.5052], ["B", 0.7897, 0.2756, 0.3019], ["B", 0.2096, 0.1068, 0.5569], ["O", 0.2458, 0.408, 0.8379], ["O", 0.7616, 0.9434, 0.5297], ["O", 0.4246, 0.0829, 0.6157], ["B", 0.0549, 0.6439, 0.4179], ["O", 0.6917, 0.888, 0.7982], ["O", 0.8617, 0.8065, 0.5625], ["Hf", 0.294, 0.8818, 0.5877], ["O", 0.7056, 0.5003, 0.4769], ["O", 0.8344, 0.9515, 0.6668], ["O", 0.4589, 0.699, 0.8278], ["O", 0.3473, 0.4462, 0.738], ["O", 0.2573, 0.9757, 0.7051], ["B", 0.9617, 0.058, 0.3603], ["O", 0.8685, 0.3975, 0.2732], ["O", 0.9999, 0.2201, 0.5924], ["O", 0.5973, 0.4668, 0.5675], ["Hf", 0.5524, 0.328, 0.7833], ["Hf", 0.4459, 0.0161, 0.4508], ["O", 0.3907, 0.3645, 0.4859], ["B", 0.586, 0.5163, 0.3217], ["Hf", 0.5941, 0.6444, 0.7884], ["O", 0.4821, 0.123, 0.2764], ["O", 0.1689, 0.627, 0.4219], ["H", 0.965, 0.7256, 0.2377], ["H", 0.4499, 0.8012, 0.2153], ["H", 0.929, 0.9022, 0.3102], ["H", 0.4898, 0.1603, 0.239], ["H", 0.0523, 0.7339, 0.8272], ["H", 0.685, 0.188, 0.847], ["H", 0.9499, 0.0622, 0.9142], ["H", 0.3434, 0.4298, 0.8449]]}, "structure_after_r2scan": {"lattice_angstrom": [[11.0, 0.0, 0.0], [-5.5, 9.526, 0.0], [0.0, 0.0, 23.689]], "sites_fractional": [["Mo", 0.093, 0.6794, 0.053], ["S", 0.7598, 0.3467, 0.9869], ["S", 0.7591, 0.3457, 0.1191], ["Mo", 0.2599, 0.0123, 0.0538], ["S", 0.9259, 0.6798, 0.9872], ["S", 0.9264, 0.679, 0.1192], ["Mo", 0.0934, 0.1791, 0.0537], ["S", 0.7573, 0.8428, 0.9883], ["S", 0.7592, 0.846, 0.1197], ["Mo", 0.2588, 0.5119, 0.0534], ["S", 0.927, 0.1807, 0.9884], ["S", 0.9257, 0.1793, 0.1193], ["Mo", 0.4261, 0.846, 0.0531], ["S", 0.0931, 0.5128, 0.9871], ["S", 0.0925, 0.5129, 0.1193], ["Mo", 0.4263, 0.346, 0.0536], ["S", 0.0944, 0.0125, 0.9882], ["S", 0.093, 0.0123, 0.1198], ["Mo", 0.5921, 0.6782, 0.0541], ["S", 0.2596, 0.3453, 0.9876], ["S", 0.2596, 0.3459, 0.1195], ["Mo", 0.7593, 0.0119, 0.0531], ["S", 0.4258, 0.6783, 0.9874], ["S", 0.425, 0.679, 0.1192], ["Mo", 0.5935, 0.1795, 0.0527], ["S", 0.2595, 0.8463, 0.9871], ["S", 0.2593, 0.8451, 0.1191], ["Mo", 0.759, 0.5124, 0.0532], ["S", 0.4258, 0.1793, 0.9874], ["S", 0.4276, 0.1793, 0.1194], ["Mo", 0.9261, 0.8461, 0.0536], ["S", 0.5922, 0.5126, 0.9875], ["S", 0.5929, 0.5119, 0.1198], ["Mo", 0.9261, 0.3468, 0.0534], ["S", 0.593, 0.012, 0.9866], ["S", 0.5935, 0.0133, 0.1185], ["B", 0.037, 0.5682, 0.5552], ["O", 0.6961, 0.5646, 0.369], ["O", 0.9207, 0.9952, 0.894], ["Hf", 0.4671, 0.7429, 0.6736], ["Hf", 0.9203, 0.3142, 0.7767], ["O", 0.4395, 0.343, 0.3831], ["Hf", 0.2758, 0.6107, 0.8169], ["B", 0.6717, 0.1791, 0.5541], ["O", 0.4375, 0.8747, 0.2287], ["O", 0.1214, 0.119, 0.3689], ["Hf", 0.1432, 0.5298, 0.6771], ["O", 0.7426, 0.185, 0.6001], ["Hf", 0.5632, 0.9332, 0.8089], ["O", 0.272, 0.7311, 0.648], ["O", 0.1861, 0.9779, 0.5884], ["O", 0.191, 0.0865, 0.5043], ["Hf", 0.5795, 0.8466, 0.5413], ["O", 0.3444, 0.8262, 0.8266], ["O", 0.4996, 0.0925, 0.811], ["O", 0.9058, 0.1106, 0.3912], ["O", 0.3393, 0.0824, 0.4085], ["O", 0.5265, 0.5697, 0.3059], ["O", 0.3671, 0.2062, 0.7639], ["O", 0.0913, 0.2458, 0.4599], ["O", 0.7425, 0.2926, 0.3544], ["O", 0.072, 0.4618, 0.823], ["O", 0.3339, 0.5146, 0.6479], ["O", 0.7895, 0.3915, 0.7967], ["O", 0.5947, 0.0596, 0.5225], ["O", 0.9328, 0.8965, 0.472], ["O", 0.5949, 0.224, 0.4367], ["O", 0.986, 0.1419, 0.778], ["O", 0.8916, 0.6953, 0.6801], ["O", 0.5004, 0.8448, 0.4569], ["O", 0.1407, 0.0354, 0.8099], ["B", 0.9595, 0.191, 0.4372], ["Hf", 0.5111, 0.2105, 0.3558], ["O", 0.6138, 0.7039, 0.7077], ["O", 0.0586, 0.7432, 0.4401], ["Hf", 0.7747, 0.7549, 0.6424], ["O", 0.2977, 0.9207, 0.5041], ["O", 0.0892, 0.755, 0.7889], ["O", 0.5271, 0.7809, 0.3243], ["O", 0.3114, 0.2291, 0.5859], ["Hf", 0.2092, 0.2519, 0.7743], ["O", 0.2995, 0.6388, 0.7363], ["O", 0.7004, 0.3111, 0.5313], ["Hf", 0.2857, 0.9755, 0.7879], ["B", 0.6756, 0.424, 0.5299], ["O", 0.2557, 0.4658, 0.5259], ["O", 0.9001, 0.9441, 0.329], ["Hf", 0.8002, 0.3615, 0.4453], ["O", 0.1734, 0.1657, 0.6924], ["O", 0.7561, 0.1369, 0.8297], ["O", 0.5414, 0.9239, 0.7255], ["O", 0.9462, 0.5251, 0.3928], ["Hf", 0.3469, 0.6415, 0.4684], ["Hf", 0.9831, 0.1498, 0.6755], ["O", 0.836, 0.7314, 0.8048], ["Hf", 0.5561, 0.9619, 0.2955], ["O", 0.5698, 0.2322, 0.7032], ["Hf", 0.0501, 0.3391, 0.5339], ["Hf", 0.2607, 0.2045, 0.4313], ["B", 0.8612, 0.8802, 0.5204], ["O", 0.0597, 0.49, 0.5956], ["O", 0.5021, 0.0119, 0.3672], ["O", 0.4566, 0.3971, 0.6551], ["Hf", 0.0767, 0.8565, 0.508], ["O", 0.7486, 0.1298, 0.2858], ["Hf", 0.3641, 0.1671, 0.6706], ["O", 0.5481, 0.4554, 0.8347], ["O", 0.944, 0.6894, 0.2776], ["Hf", 0.8836, 0.602, 0.7517], ["Hf", 0.5564, 0.5139, 0.44], ["B", 0.4998, 0.6546, 0.3417], ["O", 0.6732, 0.5093, 0.7413], ["B", 0.3897, 0.4511, 0.685], ["Hf", 0.9213, 0.9498, 0.8156], ["O", 0.8191, 0.1824, 0.7049], ["O", 0.5735, 0.6982, 0.6021], ["O", 0.5348, 0.9082, 0.6178], ["O", 0.3584, 0.7368, 0.5432], ["O", 0.9736, 0.4958, 0.717], ["O", 0.5293, 0.6328, 0.5001], ["O", 0.0831, 0.7062, 0.5603], ["O", 0.8802, 0.2368, 0.4678], ["Hf", 0.6236, 0.1005, 0.6702], ["Hf", 0.4287, 0.4584, 0.5708], ["O", 0.098, 0.3492, 0.7188], ["Hf", 0.8401, 0.516, 0.318], ["O", 0.4491, 0.6014, 0.3957], ["O", 0.6237, 0.4137, 0.2937], ["O", 0.9746, 0.4841, 0.5077], ["B", 0.7948, 0.2623, 0.3018], ["B", 0.233, 0.1044, 0.56], ["O", 0.2718, 0.4054, 0.8402], ["O", 0.7825, 0.9408, 0.5307], ["O", 0.4505, 0.0807, 0.6171], ["B", 0.0689, 0.6349, 0.4209], ["O", 0.7187, 0.8836, 0.8003], ["O", 0.8818, 0.8018, 0.5624], ["Hf", 0.3158, 0.8779, 0.5903], ["O", 0.721, 0.4921, 0.4775], ["O", 0.8596, 0.946, 0.6665], ["O", 0.4845, 0.6952, 0.8281], ["O", 0.3762, 0.4451, 0.7409], ["O", 0.288, 0.9738, 0.7075], ["B", 0.9807, 0.0567, 0.3625], ["O", 0.8782, 0.3844, 0.2739], ["O", 0.0287, 0.222, 0.5971], ["O", 0.6174, 0.4644, 0.5687], ["Hf", 0.5802, 0.3249, 0.7855], ["Hf", 0.4616, 0.0084, 0.4522], ["O", 0.4093, 0.3631, 0.4875], ["B", 0.6031, 0.5111, 0.3223], ["Hf", 0.6216, 0.6411, 0.7902], ["O", 0.4836, 0.1165, 0.2781], ["O", 0.1843, 0.6201, 0.4244], ["H", 0.9905, 0.7299, 0.2424], ["H", 0.412, 0.7821, 0.2158], ["H", 0.9507, 0.9013, 0.3134], ["H", 0.4858, 0.1539, 0.241], ["H", 0.0722, 0.7381, 0.829], ["H", 0.7174, 0.1872, 0.8492], ["H", 0.9135, 0.0759, 0.9048], ["H", 0.3689, 0.4273, 0.8482]]}, "definitions": "The barrier for holes is the channel's valence edge less the insulator's, and that for electrons is the insulator's conduction edge less the channel's. By our own rule, the glass's valence edge passes over one filled level for every 20 anions, which in oxides usually puts it 0.2 to 0.7 eV under the highest, and with nitrogen can put it further. Its conduction edge passes over up to as many empty levels that are spread over fewer than ten atoms.", "run_times": ["r²SCAN and HSE06 on the channel in our DFT code, 2 runs (3 to 12 atoms): 8 to 30 s each on 16 vCPUs (AMD EPYC, Intel Xeon).", "melt, quench and vibrations of the glass with PET-MAD, 6 runs (114 atoms): 2,538 to 2,713 s each on 4 vCPUs (AMD EPYC).", "r²SCAN relaxation of the glass in our DFT code, 6 runs (114 atoms): 170 to 969 s each on 16 vCPUs (AMD EPYC, Intel Xeon).", "levels of the glass in our DFT code, once with HSE06 and twice with dielectric-dependent PBE0, 6 runs (114 atoms): 505 to 909 s each on 16 vCPUs (AMD EPYC, Intel Xeon).", "melt and quench of the film with PET-MAD, 16 runs (126 atoms): 1,660 to 2,568 s each on 4 vCPUs (AMD EPYC).", "relaxation of the sheet on the film with PET-MAD and D3, 16 runs (162 atoms): 400 to 730 s each on 4 vCPUs (AMD EPYC).", "r²SCAN+rVV10 relaxation of the stack in our DFT code, 16 runs (162 atoms): 93 to 201 s each on 16 vCPUs (AMD EPYC, Intel Xeon)."]}